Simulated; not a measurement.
{"material": "amorphous B₂O₃ on 4H-SiC", "family": "amorphous insulators on GaN and silicon carbide", "design": {"channel": "4H-SiC", "host": "B", "guest": null, "share": 0.1, "nitrogen": 0}, "what": "one periodic stack of amorphous B₂O₃ and 4H-SiC(0001), with two interfaces", "formula": "B50C120H24O87Si120", "method": "Quenched from the melt with the learned potential PET-MAD, and partly relaxed in r²SCAN with the channel's inner planes held. The barriers use this stack's line-up, HSE06 edges for the channel, and dielectric-dependent PBE0 edges for the vibrating glass. The channel is two mirrored halves, whose backs are capped with hydrogen and face each other across a gap.", "check_against_measurements": {"summary": "Barriers for holes were compared with 18 photoemission values from three groups, mostly of simple oxides on GaN. A change of insulator within one group's values was 0.63 eV off, against 1.03 eV for predicting no change, but among the metal oxides alone it was hardly better than predicting no change. Barriers for electrons failed the same check (1.6 eV off, no better than no change), and oxynitrides, the interface's own dipole and the other properties are unchecked.", "properties": {"barrier for holes": {"bar": "missed, with an error in a change of 0.63 eV, where 0.5 was allowed and predicting no change gives 1.03", "least_change_taken_as_resolved": "0.65 eV"}}, "failed": {"barrier for electrons": "an error in a change of 1.63 eV, against a bar of 0.50 and 1.60 for predicting no change"}}, "known_limit": "Against 12 measured cases on GaN and SiC, ten of this method's conduction edges were within about 0.8 eV, as often high as low. MgO's was about 3 eV too low, and that of an oxide of Al and Ti 1.5 eV too high. So a change in the barrier for electrons between insulators was no better than predicting none.", "caveats": ["By our own rule, a cell is partly crystallised if its cations' strongest Bragg peak is over half a perfect crystal's. Glassy ones have 0.15 to 0.4 of it, and some lie between.", "The hybrid's gaps of these glasses can miss those of real films by about 2 eV either way. Silica's is 9.9 eV against a measured 8.9 (Afanas'ev and Stesmans, 2000), and MgO's barriers on GaN are 2.3 eV for holes and 0.1 for electrons, against a measured 1.2 and 2.8 (Supardan and colleagues, 2019)."], "quench_ps": 13.8, "partly_crystallised": false, "strongest_bragg_peak_of_the_cations": 0.196, "barriers_ev": {"electrons": 2.549, "holes": 4.698}, "r2scan_gap_at_one_k_point_ev": 1.515, "largest_force_left_ev_angstrom": 0.11, "structure_from_learned_potential": {"lattice_angstrom": [[9.228, 5.328, 0.0], [-9.228, 5.328, 0.0], [0.0, 0.0, 48.02]], "sites_fractional": [["Si", 0.0022, 0.4953, 0.5718], ["Si", 0.1631, 0.8333, 0.5712], ["Si", 0.0004, 0.996, 0.5706], ["Si", 0.1622, 0.3348, 0.5711], ["Si", 0.3417, 0.6734, 0.5716], ["Si", 0.3314, 0.1733, 0.5733], ["Si", 0.5074, 0.505, 0.5712], ["Si", 0.6659, 0.8371, 0.5694], ["Si", 0.5054, 0.0089, 0.5709], ["Si", 0.6671, 0.3295, 0.5708], ["Si", 0.8297, 0.6651, 0.5698], ["Si", 0.8425, 0.1752, 0.5712], ["C", 0.1697, 0.6684, 0.5596], ["C", 0.3332, 0.0044, 0.5595], ["C", 0.166, 0.1675, 0.5583], ["C", 0.337, 0.5023, 0.5592], ["C", 0.501, 0.8401, 0.5569], ["C", 0.5006, 0.3343, 0.5586], ["C", 0.6671, 0.6702, 0.5565], ["C", 0.836, 0.0024, 0.5586], ["C", 0.6715, 0.1684, 0.5569], ["C", 0.834, 0.4989, 0.5585], ["C", 0.9978, 0.83, 0.5567], ["C", 0.0023, 0.3358, 0.5554], ["Si", 0.1672, 0.6667, 0.5192], ["Si", 0.3332, 0.0013, 0.5192], ["Si", 0.1667, 0.1669, 0.5188], ["Si", 0.3339, 0.5004, 0.5191], ["Si", 0.4998, 0.8347, 0.5181], ["Si", 0.4995, 0.3331, 0.5189], ["Si", 0.6665, 0.6671, 0.5179], ["Si", 0.8342, 0.0009, 0.5187], ["Si", 0.6679, 0.167, 0.5182], ["Si", 0.8335, 0.4992, 0.5188], ["Si", 0.9994, 0.8325, 0.518], ["Si", 0.0001, 0.3337, 0.5177], ["C", 0.1667, 0.5, 0.5052], ["C", 0.3333, 0.8333, 0.5052], ["C", 0.1667, 1.0, 0.5052], ["C", 0.3333, 0.3333, 0.5052], ["C", 0.5, 0.6667, 0.5052], ["C", 0.5, 0.1667, 0.5052], ["C", 0.6667, 0.5, 0.5052], ["C", 0.8333, 0.8333, 0.5052], ["C", 0.6667, 1.0, 0.5052], ["C", 0.8333, 0.3333, 0.5052], ["C", 0.0, 0.6667, 0.5052], ["C", 0.0, 0.1667, 0.5052], ["Si", 0.1667, 0.5, 0.4658], ["Si", 0.3333, 0.8333, 0.4658], ["Si", 0.1667, 1.0, 0.4658], ["Si", 0.3333, 0.3333, 0.4658], ["Si", 0.5, 0.6667, 0.4658], ["Si", 0.5, 0.1667, 0.4658], ["Si", 0.6667, 0.5, 0.4658], ["Si", 0.8333, 0.8333, 0.4658], ["Si", 0.6667, 1.0, 0.4658], ["Si", 0.8333, 0.3333, 0.4658], ["Si", 0.0, 0.6667, 0.4658], ["Si", 0.0, 0.1667, 0.4658], ["C", 0.1667, 0.6667, 0.4527], ["C", 0.3333, 0.0, 0.4527], ["C", 0.1667, 0.1667, 0.4527], ["C", 0.3333, 0.5, 0.4527], ["C", 0.5, 0.8333, 0.4527], ["C", 0.5, 0.3333, 0.4527], ["C", 0.6667, 0.6667, 0.4527], ["C", 0.8333, 0.0, 0.4527], ["C", 0.6667, 0.1667, 0.4527], ["C", 0.8333, 0.5, 0.4527], ["C", 0.0, 0.8333, 0.4527], ["C", 0.0, 0.3333, 0.4527], ["Si", 0.1667, 0.6667, 0.4134], ["Si", 0.3333, 0.0, 0.4134], ["Si", 0.1667, 0.1667, 0.4134], ["Si", 0.3333, 0.5, 0.4134], ["Si", 0.5, 0.8333, 0.4134], ["Si", 0.5, 0.3333, 0.4134], ["Si", 0.6667, 0.6667, 0.4134], ["Si", 0.8333, 0.0, 0.4134], ["Si", 0.6667, 0.1667, 0.4134], ["Si", 0.8333, 0.5, 0.4134], ["Si", 0.0, 0.8333, 0.4134], ["Si", 0.0, 0.3333, 0.4134], ["C", 1.0, 0.5, 0.4004], ["C", 0.1667, 0.8333, 0.4004], ["C", 0.0, 0.0, 0.4004], ["C", 0.1667, 0.3333, 0.4004], ["C", 0.3333, 0.6667, 0.4004], ["C", 0.3333, 0.1667, 0.4004], ["C", 0.5, 0.5, 0.4004], ["C", 0.6667, 0.8333, 0.4004], ["C", 0.5, 1.0, 0.4004], ["C", 0.6667, 0.3333, 0.4004], ["C", 0.8333, 0.6667, 0.4004], ["C", 0.8333, 0.1667, 0.4004], ["Si", 1.0, 0.5, 0.3609], ["Si", 0.1667, 0.8333, 0.3609], ["Si", 0.0, 0.0, 0.3609], ["Si", 0.1667, 0.3333, 0.3609], ["Si", 0.3333, 0.6667, 0.3609], ["Si", 0.3333, 0.1667, 0.3609], ["Si", 0.5, 0.5, 0.3609], ["Si", 0.6667, 0.8333, 0.3609], ["Si", 0.5, 1.0, 0.3609], ["Si", 0.6667, 0.3333, 0.3609], ["Si", 0.8333, 0.6667, 0.3609], ["Si", 0.8333, 0.1667, 0.3609], ["C", 0.1667, 0.6667, 0.3478], ["C", 0.3333, 0.0, 0.3478], ["C", 0.1667, 0.1667, 0.3478], ["C", 0.3333, 0.5, 0.3478], ["C", 0.5, 0.8333, 0.3478], ["C", 0.5, 0.3333, 0.3478], ["C", 0.6667, 0.6667, 0.3478], ["C", 0.8333, 0.0, 0.3478], ["C", 0.6667, 0.1667, 0.3478], ["C", 0.8333, 0.5, 0.3478], ["C", 0.0, 0.8333, 0.3478], ["C", 0.0, 0.3333, 0.3478], ["H", 0.1667, 0.6667, 0.3255], ["H", 0.3333, 0.0, 0.3255], ["H", 0.1667, 0.1667, 0.3255], ["H", 0.3333, 0.5, 0.3255], ["H", 0.5, 0.8333, 0.3255], ["H", 0.5, 0.3333, 0.3255], ["H", 0.6667, 0.6667, 0.3255], ["H", 0.8333, 0.0, 0.3255], ["H", 0.6667, 0.1667, 0.3255], ["H", 0.8333, 0.5, 0.3255], ["H", 0.0, 0.8333, 0.3255], ["H", 0.0, 0.3333, 0.3255], ["Si", 0.9991, 0.505, 0.0002], ["Si", 0.1693, 0.8322, 0.9993], ["Si", 0.9917, 0.9988, 0.9998], ["Si", 0.1653, 0.3318, 0.0006], ["Si", 0.3292, 0.668, 0.0006], ["Si", 0.3274, 0.1717, 0.999], ["Si", 0.5037, 0.5056, 0.0008], ["Si", 0.6695, 0.8388, 0.001], ["Si", 0.5023, 0.0025, 0.9999], ["Si", 0.6657, 0.3298, 0.0013], ["Si", 0.8245, 0.6623, 0.9999], ["Si", 0.8303, 0.1714, 0.0016], ["C", 0.1648, 0.6675, 0.0142], ["C", 0.3333, 0.0044, 0.0114], ["C", 0.1606, 0.1635, 0.0135], ["C", 0.3332, 0.5014, 0.0124], ["C", 0.4991, 0.834, 0.0127], ["C", 0.4989, 0.3345, 0.0124], ["C", 0.6663, 0.6712, 0.0143], ["C", 0.832, 0.0049, 0.0142], ["C", 0.6638, 0.1657, 0.0149], ["C", 0.8308, 0.4999, 0.0134], ["C", 0.9982, 0.8315, 0.0107], ["C", 0.0008, 0.3375, 0.0128], ["Si", 0.1661, 0.6667, 0.0528], ["Si", 0.3335, 0.0012, 0.0517], ["Si", 0.1653, 0.1656, 0.0525], ["Si", 0.3334, 0.5005, 0.0523], ["Si", 0.5, 0.8336, 0.0523], ["Si", 0.4997, 0.3332, 0.0522], ["Si", 0.6667, 0.6675, 0.053], ["Si", 0.8333, 0.0011, 0.0529], ["Si", 0.6658, 0.166, 0.0533], ["Si", 0.8331, 0.5002, 0.0526], ["Si", 0.9999, 0.8329, 0.0516], ["Si", 0.0004, 0.3343, 0.0524], ["C", 0.1667, 0.5, 0.0654], ["C", 0.3333, 0.8333, 0.0654], ["C", 0.1667, 1.0, 0.0654], ["C", 0.3333, 0.3333, 0.0654], ["C", 0.5, 0.6667, 0.0654], ["C", 0.5, 0.1667, 0.0654], ["C", 0.6667, 0.5, 0.0654], ["C", 0.8333, 0.8333, 0.0654], ["C", 0.6667, 1.0, 0.0654], ["C", 0.8333, 0.3333, 0.0654], ["C", 0.0, 0.6667, 0.0654], ["C", 0.0, 0.1667, 0.0654], ["Si", 0.1667, 0.5, 0.1049], ["Si", 0.3333, 0.8333, 0.1049], ["Si", 0.1667, 1.0, 0.1049], ["Si", 0.3333, 0.3333, 0.1049], ["Si", 0.5, 0.6667, 0.1049], ["Si", 0.5, 0.1667, 0.1049], ["Si", 0.6667, 0.5, 0.1049], ["Si", 0.8333, 0.8333, 0.1049], ["Si", 0.6667, 1.0, 0.1049], ["Si", 0.8333, 0.3333, 0.1049], ["Si", 0.0, 0.6667, 0.1049], ["Si", 0.0, 0.1667, 0.1049], ["C", 0.1667, 0.6667, 0.118], ["C", 0.3333, 0.0, 0.118], ["C", 0.1667, 0.1667, 0.118], ["C", 0.3333, 0.5, 0.118], ["C", 0.5, 0.8333, 0.118], ["C", 0.5, 0.3333, 0.118], ["C", 0.6667, 0.6667, 0.118], ["C", 0.8333, 0.0, 0.118], ["C", 0.6667, 0.1667, 0.118], ["C", 0.8333, 0.5, 0.118], ["C", 0.0, 0.8333, 0.118], ["C", 0.0, 0.3333, 0.118], ["Si", 0.1667, 0.6667, 0.1573], ["Si", 0.3333, 0.0, 0.1573], ["Si", 0.1667, 0.1667, 0.1573], ["Si", 0.3333, 0.5, 0.1573], ["Si", 0.5, 0.8333, 0.1573], ["Si", 0.5, 0.3333, 0.1573], ["Si", 0.6667, 0.6667, 0.1573], ["Si", 0.8333, 0.0, 0.1573], ["Si", 0.6667, 0.1667, 0.1573], ["Si", 0.8333, 0.5, 0.1573], ["Si", 0.0, 0.8333, 0.1573], ["Si", 0.0, 0.3333, 0.1573], ["C", 1.0, 0.5, 0.1703], ["C", 0.1667, 0.8333, 0.1703], ["C", 0.0, 0.0, 0.1703], ["C", 0.1667, 0.3333, 0.1703], ["C", 0.3333, 0.6667, 0.1703], ["C", 0.3333, 0.1667, 0.1703], ["C", 0.5, 0.5, 0.1703], ["C", 0.6667, 0.8333, 0.1703], ["C", 0.5, 1.0, 0.1703], ["C", 0.6667, 0.3333, 0.1703], ["C", 0.8333, 0.6667, 0.1703], ["C", 0.8333, 0.1667, 0.1703], ["Si", 1.0, 0.5, 0.2097], ["Si", 0.1667, 0.8333, 0.2097], ["Si", 0.0, 0.0, 0.2097], ["Si", 0.1667, 0.3333, 0.2097], ["Si", 0.3333, 0.6667, 0.2097], ["Si", 0.3333, 0.1667, 0.2097], ["Si", 0.5, 0.5, 0.2097], ["Si", 0.6667, 0.8333, 0.2097], ["Si", 0.5, 1.0, 0.2097], ["Si", 0.6667, 0.3333, 0.2097], ["Si", 0.8333, 0.6667, 0.2097], ["Si", 0.8333, 0.1667, 0.2097], ["C", 0.1667, 0.6667, 0.2229], ["C", 0.3333, 0.0, 0.2229], ["C", 0.1667, 0.1667, 0.2229], ["C", 0.3333, 0.5, 0.2229], ["C", 0.5, 0.8333, 0.2229], ["C", 0.5, 0.3333, 0.2229], ["C", 0.6667, 0.6667, 0.2229], ["C", 0.8333, 0.0, 0.2229], ["C", 0.6667, 0.1667, 0.2229], ["C", 0.8333, 0.5, 0.2229], ["C", 0.0, 0.8333, 0.2229], ["C", 0.0, 0.3333, 0.2229], ["H", 0.1667, 0.6667, 0.2451], ["H", 0.3333, 0.0, 0.2451], ["H", 0.1667, 0.1667, 0.2451], ["H", 0.3333, 0.5, 0.2451], ["H", 0.5, 0.8333, 0.2451], ["H", 0.5, 0.3333, 0.2451], ["H", 0.6667, 0.6667, 0.2451], ["H", 0.8333, 0.0, 0.2451], ["H", 0.6667, 0.1667, 0.2451], ["H", 0.8333, 0.5, 0.2451], ["H", 0.0, 0.8333, 0.2451], ["H", 0.0, 0.3333, 0.2451], ["O", 0.7716, 0.9314, 0.8276], ["O", 0.6146, 0.3191, 0.6855], ["O", 0.8205, 0.1901, 0.9678], ["O", 0.6961, 0.8581, 0.967], ["B", 0.7457, 0.5542, 0.7483], ["B", 0.2562, 0.2746, 0.9521], ["B", 0.0046, 0.3185, 0.8408], ["B", 0.6232, 0.5889, 0.6695], ["O", 0.892, 0.8453, 0.7895], ["O", 0.9488, 0.7128, 0.6841], ["O", 0.2087, 0.4884, 0.7757], ["B", 0.1877, 0.0221, 0.8341], ["B", 0.5172, 0.7647, 0.6173], ["O", 0.0944, 0.6092, 0.7573], ["O", 0.4327, 0.5225, 0.9003], ["O", 0.8051, 0.6517, 0.6037], ["B", 0.4375, 0.6478, 0.6618], ["B", 0.147, 0.9647, 0.7637], ["O", 0.2441, 0.9447, 0.843], ["O", 0.7937, 0.7669, 0.8559], ["O", 0.9583, 0.9915, 0.9661], ["O", 0.6222, 0.0521, 0.8555], ["O", 0.8332, 0.0167, 0.7065], ["O", 0.6387, 0.5446, 0.8776], ["O", 0.6585, 0.5951, 0.9247], ["B", 0.7781, 0.6516, 0.8703], ["O", 0.5315, 0.7607, 0.6453], ["O", 0.6196, 0.0197, 0.9208], ["O", 0.4703, 0.9572, 0.7584], ["O", 0.3068, 0.6319, 0.6692], ["B", 0.9696, 0.5883, 0.8924], ["O", 0.0839, 0.0459, 0.7663], ["O", 0.6316, 0.0608, 0.7063], ["O", 0.6023, 0.4742, 0.7465], ["O", 0.3101, 0.5161, 0.8202], ["O", 0.6901, 0.5866, 0.6461], ["B", 0.9303, 0.1308, 0.69], ["O", 0.0107, 0.9737, 0.6041], ["O", 0.0446, 0.1247, 0.6787], ["B", 0.681, 0.2887, 0.6639], ["O", 0.1433, 0.8419, 0.605], ["O", 0.5822, 0.6682, 0.8226], ["B", 0.3038, 0.754, 0.6763], ["O", 0.8489, 0.3563, 0.932], ["O", 0.1341, 0.7698, 0.7181], ["O", 0.4214, 0.8575, 0.6904], ["O", 0.9892, 0.6071, 0.9211], ["B", 0.1076, 0.4474, 0.8834], ["O", 0.5253, 0.5196, 0.9669], ["O", 0.8591, 0.229, 0.8436], ["O", 0.397, 0.8455, 0.8469], ["O", 0.8486, 0.6035, 0.7273], ["O", 0.0156, 0.3324, 0.6442], ["B", 0.0072, 0.3371, 0.6146], ["O", 0.908, 0.2456, 0.6877], ["O", 0.1776, 0.3241, 0.9669], ["O", 0.9992, 0.5212, 0.9665], ["B", 0.1614, 0.5269, 0.7524], ["O", 0.4234, 0.08, 0.698], ["O", 0.288, 0.0134, 0.7649], ["O", 0.6261, 0.9436, 0.7916], ["O", 0.826, 0.9865, 0.9264], ["O", 0.7873, 0.6408, 0.9664], ["B", 0.0811, 0.7094, 0.7426], ["O", 0.8841, 0.06, 0.7866], ["B", 0.7485, 0.0344, 0.9114], ["O", 0.3117, 0.1957, 0.9654], ["B", 0.1848, 0.4572, 0.803], ["B", 0.3354, 0.9024, 0.8304], ["B", 0.54, 0.904, 0.8551], ["O", 0.3178, 0.6831, 0.9668], ["B", 0.9559, 0.9903, 0.7811], ["O", 0.381, 0.6976, 0.6053], ["O", 0.5974, 0.1717, 0.6469], ["O", 0.197, 0.824, 0.9657], ["B", 0.7669, 0.1294, 0.8625], ["B", 0.179, 0.2447, 0.6743], ["O", 0.173, 0.0115, 0.6399], ["B", 0.1041, 0.9351, 0.6165], ["B", 0.7583, 0.976, 0.8023], ["O", 0.8982, 0.642, 0.8777], ["O", 0.5415, 0.5219, 0.6053], ["O", 0.1358, 0.3331, 0.604], ["O", 0.0994, 0.3563, 0.8627], ["B", 0.6956, 0.8066, 0.8444], ["O", 0.8138, 0.1098, 0.8877], ["O", 0.8688, 0.2038, 0.6044], ["O", 0.1811, 0.7604, 0.6708], ["B", 0.2668, 0.4349, 0.7168], ["B", 0.2991, 0.4301, 0.9105], ["O", 0.0317, 0.5196, 0.879], ["O", 0.0538, 0.3743, 0.8144], ["B", 0.2879, 0.7817, 0.9538], ["B", 0.9097, 0.7461, 0.776], ["B", 0.9198, 0.3194, 0.6632], ["O", 0.6508, 0.3021, 0.6047], ["O", 0.6467, 0.8313, 0.6032], ["B", 0.8306, 0.6432, 0.7004], ["O", 0.2722, 0.2558, 0.6534], ["B", 0.4485, 0.595, 0.8205], ["B", 0.4916, 0.2279, 0.6996], ["O", 0.8258, 0.3733, 0.6611], ["O", 0.4836, 0.5604, 0.6725], ["B", 0.2549, 0.156, 0.6334], ["O", 0.0487, 0.8042, 0.762], ["O", 0.284, 0.3115, 0.9251], ["O", 0.6716, 0.936, 0.7435], ["O", 0.006, 0.4688, 0.6048], ["B", 0.9481, 0.4972, 0.9393], ["O", 0.1885, 0.4607, 0.9066], ["O", 0.8077, 0.606, 0.7744], ["O", 0.5926, 0.8153, 0.8625], ["O", 0.2255, 0.35, 0.6944], ["B", 0.7099, 0.0038, 0.7177], ["B", 0.5069, 0.9588, 0.9389], ["B", 0.5955, 0.1707, 0.6184], ["O", 0.3259, 0.1935, 0.6076], ["B", 0.0872, 0.7486, 0.6903], ["B", 0.5915, 0.9464, 0.7642], ["O", 0.3907, 0.4718, 0.7321], ["B", 0.4907, 0.9998, 0.6976], ["O", 0.3719, 0.8526, 0.931], ["O", 0.5213, 0.008, 0.9662], ["B", 0.4786, 0.4137, 0.7301], ["B", 0.6555, 0.5849, 0.9525], ["B", 0.3718, 0.9593, 0.7758], ["O", 0.6824, 0.3155, 0.9676], ["B", 0.572, 0.5495, 0.9011], ["B", 0.6763, 0.5857, 0.6178], ["O", 0.4325, 0.2843, 0.7173], ["O", 0.3498, 0.9079, 0.8023], ["O", 0.5246, 0.0376, 0.6051], ["O", 0.1366, 0.097, 0.8269], ["O", 0.6968, 0.6184, 0.6944], ["B", 0.7785, 0.28, 0.9553], ["O", 0.182, 0.4922, 0.7266], ["B", 0.8262, 0.9452, 0.9529]]}, "structure_after_r2scan": {"lattice_angstrom": [[9.228, 5.328, 0.0], [-9.228, 5.328, 0.0], [0.0, 0.0, 48.02]], "sites_fractional": [["Si", 0.0012, 0.4934, 0.5717], ["Si", 0.1621, 0.83, 0.5704], ["Si", 0.0001, 0.9941, 0.5703], ["Si", 0.1615, 0.3322, 0.5707], ["Si", 0.3401, 0.6701, 0.5712], ["Si", 0.3306, 0.17, 0.5722], ["Si", 0.5059, 0.5018, 0.5707], ["Si", 0.6648, 0.8347, 0.5691], ["Si", 0.5033, 0.0051, 0.57], ["Si", 0.6654, 0.3263, 0.5705], ["Si", 0.8286, 0.6627, 0.5698], ["Si", 0.8407, 0.1722, 0.5708], ["C", 0.1687, 0.6658, 0.5594], ["C", 0.3318, 0.0013, 0.559], ["C", 0.1651, 0.1656, 0.5581], ["C", 0.3358, 0.4995, 0.5591], ["C", 0.5, 0.8372, 0.5567], ["C", 0.5, 0.3321, 0.5583], ["C", 0.6663, 0.6682, 0.5565], ["C", 0.8352, 0.0001, 0.5587], ["C", 0.6703, 0.166, 0.5567], ["C", 0.833, 0.4967, 0.5588], ["C", 0.9964, 0.8276, 0.5566], ["C", 0.0014, 0.3339, 0.5553], ["Si", 0.167, 0.6661, 0.519], ["Si", 0.333, 0.0006, 0.5189], ["Si", 0.1664, 0.1665, 0.5187], ["Si", 0.3337, 0.4998, 0.519], ["Si", 0.4997, 0.8343, 0.518], ["Si", 0.4996, 0.3328, 0.5186], ["Si", 0.6665, 0.6669, 0.5179], ["Si", 0.834, 0.0004, 0.5187], ["Si", 0.6679, 0.1668, 0.5181], ["Si", 0.8334, 0.4988, 0.5188], ["Si", 0.9988, 0.8319, 0.5179], ["Si", 0.9999, 0.3333, 0.5176], ["C", 0.1667, 0.5, 0.5052], ["C", 0.3333, 0.8333, 0.5052], ["C", 0.1667, 1.0, 0.5052], ["C", 0.3333, 0.3333, 0.5052], ["C", 0.5, 0.6667, 0.5052], ["C", 0.5, 0.1667, 0.5052], ["C", 0.6667, 0.5, 0.5052], ["C", 0.8333, 0.8333, 0.5052], ["C", 0.6667, 1.0, 0.5052], ["C", 0.8333, 0.3333, 0.5052], ["C", 0.0, 0.6667, 0.5052], ["C", 0.0, 0.1667, 0.5052], ["Si", 0.1667, 0.5, 0.4658], ["Si", 0.3333, 0.8333, 0.4658], ["Si", 0.1667, 1.0, 0.4658], ["Si", 0.3333, 0.3333, 0.4658], ["Si", 0.5, 0.6667, 0.4658], ["Si", 0.5, 0.1667, 0.4658], ["Si", 0.6667, 0.5, 0.4658], ["Si", 0.8333, 0.8333, 0.4658], ["Si", 0.6667, 1.0, 0.4658], ["Si", 0.8333, 0.3333, 0.4658], ["Si", 0.0, 0.6667, 0.4658], ["Si", 0.0, 0.1667, 0.4658], ["C", 0.1667, 0.6667, 0.4527], ["C", 0.3333, 0.0, 0.4527], ["C", 0.1667, 0.1667, 0.4527], ["C", 0.3333, 0.5, 0.4527], ["C", 0.5, 0.8333, 0.4527], ["C", 0.5, 0.3333, 0.4527], ["C", 0.6667, 0.6667, 0.4527], ["C", 0.8333, 0.0, 0.4527], ["C", 0.6667, 0.1667, 0.4527], ["C", 0.8333, 0.5, 0.4527], ["C", 0.0, 0.8333, 0.4527], ["C", 0.0, 0.3333, 0.4527], ["Si", 0.1667, 0.6667, 0.4134], ["Si", 0.3333, 0.0, 0.4134], ["Si", 0.1667, 0.1667, 0.4134], ["Si", 0.3333, 0.5, 0.4134], ["Si", 0.5, 0.8333, 0.4134], ["Si", 0.5, 0.3333, 0.4134], ["Si", 0.6667, 0.6667, 0.4134], ["Si", 0.8333, 0.0, 0.4134], ["Si", 0.6667, 0.1667, 0.4134], ["Si", 0.8333, 0.5, 0.4134], ["Si", 0.0, 0.8333, 0.4134], ["Si", 0.0, 0.3333, 0.4134], ["C", 1.0, 0.5, 0.4004], ["C", 0.1667, 0.8333, 0.4004], ["C", 0.0, 0.0, 0.4004], ["C", 0.1667, 0.3333, 0.4004], ["C", 0.3333, 0.6667, 0.4004], ["C", 0.3333, 0.1667, 0.4004], ["C", 0.5, 0.5, 0.4004], ["C", 0.6667, 0.8333, 0.4004], ["C", 0.5, 1.0, 0.4004], ["C", 0.6667, 0.3333, 0.4004], ["C", 0.8333, 0.6667, 0.4004], ["C", 0.8333, 0.1667, 0.4004], ["Si", 1.0, 0.5, 0.3609], ["Si", 0.1667, 0.8333, 0.3609], ["Si", 0.0, 0.0, 0.3609], ["Si", 0.1667, 0.3333, 0.3609], ["Si", 0.3333, 0.6667, 0.3609], ["Si", 0.3333, 0.1667, 0.3609], ["Si", 0.5, 0.5, 0.3609], ["Si", 0.6667, 0.8333, 0.3609], ["Si", 0.5, 1.0, 0.3609], ["Si", 0.6667, 0.3333, 0.3609], ["Si", 0.8333, 0.6667, 0.3609], ["Si", 0.8333, 0.1667, 0.3609], ["C", 0.1667, 0.6667, 0.3478], ["C", 0.3333, 0.0, 0.3478], ["C", 0.1667, 0.1667, 0.3478], ["C", 0.3333, 0.5, 0.3478], ["C", 0.5, 0.8333, 0.3478], ["C", 0.5, 0.3333, 0.3478], ["C", 0.6667, 0.6667, 0.3478], ["C", 0.8333, 0.0, 0.3478], ["C", 0.6667, 0.1667, 0.3478], ["C", 0.8333, 0.5, 0.3478], ["C", 0.0, 0.8333, 0.3478], ["C", 0.0, 0.3333, 0.3478], ["H", 0.1667, 0.6667, 0.3255], ["H", 0.3333, 0.0, 0.3255], ["H", 0.1667, 0.1667, 0.3255], ["H", 0.3333, 0.5, 0.3255], ["H", 0.5, 0.8333, 0.3255], ["H", 0.5, 0.3333, 0.3255], ["H", 0.6667, 0.6667, 0.3255], ["H", 0.8333, 0.0, 0.3255], ["H", 0.6667, 0.1667, 0.3255], ["H", 0.8333, 0.5, 0.3255], ["H", 0.0, 0.8333, 0.3255], ["H", 0.0, 0.3333, 0.3255], ["Si", 0.0008, 0.5028, 0.0005], ["Si", 0.1694, 0.831, 0.9993], ["Si", 0.9928, 0.998, 0.9998], ["Si", 0.1682, 0.3306, 0.9998], ["Si", 0.3299, 0.667, 0.0003], ["Si", 0.3286, 0.1681, 0.9996], ["Si", 0.5047, 0.5041, 0.0003], ["Si", 0.6698, 0.837, 0.0009], ["Si", 0.5026, 0.0013, 0.0001], ["Si", 0.6662, 0.3291, 0.0011], ["Si", 0.8263, 0.6616, 0.9999], ["Si", 0.8309, 0.1704, 0.0014], ["C", 0.1655, 0.6664, 0.0141], ["C", 0.3337, 0.0021, 0.0118], ["C", 0.1617, 0.1626, 0.0134], ["C", 0.3344, 0.5008, 0.0119], ["C", 0.4997, 0.8328, 0.0126], ["C", 0.4996, 0.3333, 0.0123], ["C", 0.6671, 0.6698, 0.0141], ["C", 0.8324, 0.0039, 0.014], ["C", 0.6644, 0.165, 0.0147], ["C", 0.832, 0.4989, 0.0132], ["C", 0.999, 0.8309, 0.0107], ["C", 0.0027, 0.3354, 0.0124], ["Si", 0.1662, 0.6665, 0.0528], ["Si", 0.3334, 0.0006, 0.0519], ["Si", 0.1652, 0.1654, 0.0525], ["Si", 0.3336, 0.5004, 0.0521], ["Si", 0.5001, 0.8332, 0.0523], ["Si", 0.5, 0.3331, 0.0522], ["Si", 0.6666, 0.6672, 0.0528], ["Si", 0.8332, 0.0011, 0.0528], ["Si", 0.6659, 0.1659, 0.0532], ["Si", 0.8332, 0.5, 0.0525], ["Si", 0.0, 0.8326, 0.0517], ["Si", 0.0009, 0.3337, 0.0523], ["C", 0.1667, 0.5, 0.0654], ["C", 0.3333, 0.8333, 0.0654], ["C", 0.1667, 1.0, 0.0654], ["C", 0.3333, 0.3333, 0.0654], ["C", 0.5, 0.6667, 0.0654], ["C", 0.5, 0.1667, 0.0654], ["C", 0.6667, 0.5, 0.0654], ["C", 0.8333, 0.8333, 0.0654], ["C", 0.6667, 1.0, 0.0654], ["C", 0.8333, 0.3333, 0.0654], ["C", 0.0, 0.6667, 0.0654], ["C", 0.0, 0.1667, 0.0654], ["Si", 0.1667, 0.5, 0.1049], ["Si", 0.3333, 0.8333, 0.1049], ["Si", 0.1667, 1.0, 0.1049], ["Si", 0.3333, 0.3333, 0.1049], ["Si", 0.5, 0.6667, 0.1049], ["Si", 0.5, 0.1667, 0.1049], ["Si", 0.6667, 0.5, 0.1049], ["Si", 0.8333, 0.8333, 0.1049], ["Si", 0.6667, 1.0, 0.1049], ["Si", 0.8333, 0.3333, 0.1049], ["Si", 0.0, 0.6667, 0.1049], ["Si", 0.0, 0.1667, 0.1049], ["C", 0.1667, 0.6667, 0.118], ["C", 0.3333, 0.0, 0.118], ["C", 0.1667, 0.1667, 0.118], ["C", 0.3333, 0.5, 0.118], ["C", 0.5, 0.8333, 0.118], ["C", 0.5, 0.3333, 0.118], ["C", 0.6667, 0.6667, 0.118], ["C", 0.8333, 0.0, 0.118], ["C", 0.6667, 0.1667, 0.118], ["C", 0.8333, 0.5, 0.118], ["C", 0.0, 0.8333, 0.118], ["C", 0.0, 0.3333, 0.118], ["Si", 0.1667, 0.6667, 0.1573], ["Si", 0.3333, 0.0, 0.1573], ["Si", 0.1667, 0.1667, 0.1573], ["Si", 0.3333, 0.5, 0.1573], ["Si", 0.5, 0.8333, 0.1573], ["Si", 0.5, 0.3333, 0.1573], ["Si", 0.6667, 0.6667, 0.1573], ["Si", 0.8333, 0.0, 0.1573], ["Si", 0.6667, 0.1667, 0.1573], ["Si", 0.8333, 0.5, 0.1573], ["Si", 0.0, 0.8333, 0.1573], ["Si", 0.0, 0.3333, 0.1573], ["C", 1.0, 0.5, 0.1703], ["C", 0.1667, 0.8333, 0.1703], ["C", 0.0, 0.0, 0.1703], ["C", 0.1667, 0.3333, 0.1703], ["C", 0.3333, 0.6667, 0.1703], ["C", 0.3333, 0.1667, 0.1703], ["C", 0.5, 0.5, 0.1703], ["C", 0.6667, 0.8333, 0.1703], ["C", 0.5, 1.0, 0.1703], ["C", 0.6667, 0.3333, 0.1703], ["C", 0.8333, 0.6667, 0.1703], ["C", 0.8333, 0.1667, 0.1703], ["Si", 1.0, 0.5, 0.2097], ["Si", 0.1667, 0.8333, 0.2097], ["Si", 0.0, 0.0, 0.2097], ["Si", 0.1667, 0.3333, 0.2097], ["Si", 0.3333, 0.6667, 0.2097], ["Si", 0.3333, 0.1667, 0.2097], ["Si", 0.5, 0.5, 0.2097], ["Si", 0.6667, 0.8333, 0.2097], ["Si", 0.5, 1.0, 0.2097], ["Si", 0.6667, 0.3333, 0.2097], ["Si", 0.8333, 0.6667, 0.2097], ["Si", 0.8333, 0.1667, 0.2097], ["C", 0.1667, 0.6667, 0.2229], ["C", 0.3333, 0.0, 0.2229], ["C", 0.1667, 0.1667, 0.2229], ["C", 0.3333, 0.5, 0.2229], ["C", 0.5, 0.8333, 0.2229], ["C", 0.5, 0.3333, 0.2229], ["C", 0.6667, 0.6667, 0.2229], ["C", 0.8333, 0.0, 0.2229], ["C", 0.6667, 0.1667, 0.2229], ["C", 0.8333, 0.5, 0.2229], ["C", 0.0, 0.8333, 0.2229], ["C", 0.0, 0.3333, 0.2229], ["H", 0.1667, 0.6667, 0.2451], ["H", 0.3333, 0.0, 0.2451], ["H", 0.1667, 0.1667, 0.2451], ["H", 0.3333, 0.5, 0.2451], ["H", 0.5, 0.8333, 0.2451], ["H", 0.5, 0.3333, 0.2451], ["H", 0.6667, 0.6667, 0.2451], ["H", 0.8333, 0.0, 0.2451], ["H", 0.6667, 0.1667, 0.2451], ["H", 0.8333, 0.5, 0.2451], ["H", 0.0, 0.8333, 0.2451], ["H", 0.0, 0.3333, 0.2451], ["O", 0.8326, 0.9537, 0.8356], ["O", 0.6031, 0.2755, 0.689], ["O", 0.8208, 0.1898, 0.9673], ["O", 0.6969, 0.8553, 0.9667], ["B", 0.7315, 0.5123, 0.7487], ["B", 0.2646, 0.2671, 0.9524], ["B", 0.9916, 0.3028, 0.8412], ["B", 0.6208, 0.5623, 0.6701], ["O", 0.9056, 0.808, 0.7948], ["O", 0.9444, 0.6712, 0.6835], ["O", 0.1952, 0.4691, 0.7767], ["B", 0.2021, 0.9543, 0.8411], ["B", 0.5142, 0.7517, 0.6167], ["O", 0.0204, 0.5121, 0.755], ["O", 0.4506, 0.4884, 0.8953], ["O", 0.8022, 0.6473, 0.6039], ["B", 0.4364, 0.6236, 0.6613], ["B", 0.1482, 0.8832, 0.7651], ["O", 0.2748, 0.8942, 0.8509], ["O", 0.8493, 0.7837, 0.8632], ["O", 0.9598, 0.9905, 0.9659], ["O", 0.6218, 0.0233, 0.8564], ["O", 0.8455, 0.9933, 0.7083], ["O", 0.6786, 0.5457, 0.8777], ["O", 0.6664, 0.5917, 0.9243], ["B", 0.8197, 0.6534, 0.874], ["O", 0.5297, 0.7329, 0.6444], ["O", 0.6185, 0.0182, 0.9212], ["O", 0.5001, 0.9097, 0.7671], ["O", 0.3021, 0.6039, 0.6671], ["B", 0.0078, 0.5794, 0.892], ["O", 0.1231, 0.9895, 0.7735], ["O", 0.6285, 0.0094, 0.7126], ["O", 0.5944, 0.4227, 0.7436], ["O", 0.2939, 0.4898, 0.821], ["O", 0.6842, 0.5634, 0.6461], ["B", 0.9272, 0.103, 0.6893], ["O", 0.014, 0.9719, 0.6039], ["O", 0.0434, 0.1052, 0.6769], ["B", 0.6674, 0.2599, 0.6652], ["O", 0.1402, 0.8337, 0.6043], ["O", 0.5619, 0.6412, 0.8106], ["B", 0.3038, 0.7234, 0.6772], ["O", 0.8499, 0.3563, 0.9318], ["O", 0.1073, 0.6828, 0.7181], ["O", 0.4234, 0.8142, 0.6927], ["O", 0.0302, 0.5959, 0.9203], ["B", 0.1247, 0.4253, 0.8811], ["O", 0.5288, 0.5171, 0.9662], ["O", 0.8449, 0.2247, 0.8446], ["O", 0.4273, 0.7942, 0.846], ["O", 0.8478, 0.5585, 0.7281], ["O", 0.0112, 0.3235, 0.6443], ["B", 0.0048, 0.3323, 0.6143], ["O", 0.8867, 0.2041, 0.6855], ["O", 0.187, 0.3212, 0.9659], ["O", 0.0042, 0.514, 0.9667], ["B", 0.1256, 0.4728, 0.7529], ["O", 0.4249, 0.0331, 0.702], ["O", 0.2789, 0.897, 0.7612], ["O", 0.6909, 0.9601, 0.7983], ["O", 0.8269, 0.9857, 0.9265], ["O", 0.7915, 0.6403, 0.9662], ["B", 0.0081, 0.6106, 0.7385], ["O", 0.9467, 0.0449, 0.7927], ["B", 0.7492, 0.0366, 0.9129], ["O", 0.3137, 0.1845, 0.9658], ["B", 0.1718, 0.438, 0.804], ["B", 0.3509, 0.8493, 0.8337], ["B", 0.5641, 0.8769, 0.8565], ["O", 0.3179, 0.682, 0.9664], ["B", 0.9993, 0.955, 0.7885], ["O", 0.3789, 0.691, 0.6049], ["O", 0.5812, 0.1584, 0.6463], ["O", 0.1956, 0.8223, 0.9655], ["B", 0.762, 0.1231, 0.8641], ["B", 0.178, 0.2259, 0.6734], ["O", 0.1776, 0.0043, 0.639], ["B", 0.1039, 0.9281, 0.6159], ["B", 0.8207, 0.9845, 0.8087], ["O", 0.9351, 0.6346, 0.8784], ["O", 0.5398, 0.5161, 0.605], ["O", 0.1328, 0.3281, 0.6037], ["O", 0.0886, 0.3196, 0.8617], ["B", 0.7697, 0.844, 0.8546], ["O", 0.8142, 0.1169, 0.8895], ["O", 0.8661, 0.2006, 0.604], ["O", 0.1878, 0.7429, 0.6723], ["B", 0.2548, 0.3943, 0.7186], ["B", 0.32, 0.4094, 0.9081], ["O", 0.0647, 0.5126, 0.8766], ["O", 0.0375, 0.3603, 0.815], ["B", 0.2866, 0.7799, 0.9539], ["B", 0.8986, 0.7063, 0.7776], ["B", 0.9081, 0.2937, 0.6626], ["O", 0.6459, 0.295, 0.6045], ["O", 0.6434, 0.8268, 0.603], ["B", 0.8279, 0.6011, 0.6997], ["O", 0.2721, 0.2469, 0.6521], ["B", 0.4322, 0.5685, 0.8152], ["B", 0.4811, 0.179, 0.7027], ["O", 0.8123, 0.346, 0.662], ["O", 0.4873, 0.5456, 0.6747], ["B", 0.2571, 0.1481, 0.6322], ["O", 0.022, 0.7423, 0.7609], ["O", 0.3006, 0.2992, 0.9253], ["O", 0.7188, 0.9315, 0.7501], ["O", 0.0051, 0.4648, 0.6047], ["B", 0.9624, 0.4898, 0.9394], ["O", 0.2136, 0.4426, 0.9027], ["O", 0.7798, 0.5748, 0.7741], ["O", 0.6378, 0.8096, 0.866], ["O", 0.2251, 0.3264, 0.6943], ["B", 0.7275, 0.9762, 0.7226], ["B", 0.505, 0.9572, 0.9394], ["B", 0.5873, 0.1627, 0.6176], ["O", 0.3262, 0.1877, 0.6066], ["B", 0.0815, 0.7012, 0.6908], ["B", 0.6373, 0.9329, 0.7718], ["O", 0.3756, 0.4224, 0.7343], ["B", 0.4917, 0.9526, 0.7022], ["O", 0.3711, 0.8514, 0.9309], ["O", 0.5197, 0.0069, 0.9663], ["B", 0.4593, 0.3603, 0.7309], ["B", 0.6601, 0.5823, 0.9524], ["B", 0.3761, 0.8881, 0.7786], ["O", 0.6825, 0.3157, 0.9671], ["B", 0.5938, 0.5384, 0.8996], ["B", 0.6732, 0.5753, 0.6177], ["O", 0.4085, 0.23, 0.7184], ["O", 0.333, 0.854, 0.8059], ["O", 0.5203, 0.0311, 0.6042], ["O", 0.1378, 0.0111, 0.8312], ["O", 0.6945, 0.5752, 0.6951], ["B", 0.7785, 0.2804, 0.9554], ["O", 0.1626, 0.4418, 0.7281], ["B", 0.8274, 0.9438, 0.9532]]}, "definitions": "The barrier for holes is the channel's valence edge less the insulator's, and that for electrons is the insulator's conduction edge less the channel's. By our own rule, the glass's valence edge passes over one filled level for every 20 anions, which in oxides usually puts it 0.2 to 0.7 eV under the highest, and with nitrogen can put it further. Its conduction edge passes over up to as many empty levels that are spread over fewer than ten atoms.", "run_times": ["r²SCAN and HSE06 on the channel's crystal (8 atoms): 8 s on 16 vCPUs (Intel Xeon).", "melt, quench and vibrations of the glass with PET-MAD, 6 runs (130 atoms): 1,594 to 1,760 s each on 4 vCPUs (Intel Xeon).", "r²SCAN relaxation of the glass in the DFT code, 6 runs (130 atoms): 505 to 1,236 s each on 16 vCPUs (AMD EPYC, Intel Xeon).", "levels of the glass in the DFT code, once with HSE06 and twice with dielectric-dependent PBE0, 6 runs (130 atoms): 222 to 370 s each on 16 vCPUs (AMD EPYC, Intel Xeon).", "melt and quench of the insulator on the channel with PET-MAD, 10 runs (305 atoms): 872 to 2,175 s each on 16 vCPUs (AMD EPYC, Intel Xeon).", "r²SCAN relaxation of the stack in the DFT code, 10 runs (401 atoms): 221 to 956 s each on 16 vCPUs (AMD EPYC, Intel Xeon)."]}